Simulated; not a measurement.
{"formula": "Tl2TeCl6", "space_group": "Fm-3m", "property": "effective masses", "method": {"name": "r²SCAN+rVV10 without spin–orbit coupling or phonons, as the bare bands' conductivity masses, averaged over each edge's carriers at 300 K", "program": "The DFT code and BoltzTraP2 26.3.1", "known_error": "In our tests against HSE06 with spin–orbit coupling, r²SCAN's mean masses were 8% off for the electrons of 12 semiconductors and 13% off for the holes of nine, which were mostly too light."}, "notes": ["The distance to the next band is the least at one k-point, among the states within 0.1 eV of the edge.", "Spin–orbit coupling on its heavy atoms can change the masses markedly.", "The remaining notes are on the crystal's structure and ground state.", "Without spin–orbit coupling, the gap in r²SCAN+rVV10 of a halide of Tl or Pb is typically about 10% too narrow."], "structure": {"cell": {"a": 10.003}, "sites": [["Tl", "8c", 0.25, 0.25, 0.25], ["Te", "4a", 0, 0, 0], ["Cl", "24e", 0.2537, 0, 0]], "relaxed_in": "r²SCAN+rVV10", "starting_structure": "a measured one from the Crystallography Open Database"}, "values": {"electron_mass_mₑ": 0.54, "electron_density_of_states_mass_mₑ": 1.4, "effective_density_of_conduction_states_at_300_K_per_cm3": 4.2e+19, "conduction_bottom_at": "L", "distance_to_the_next_conduction_band_eV": 0.97, "hole_mass_mₑ": 2.8, "hole_density_of_states_mass_mₑ": 9.6, "effective_density_of_valence_states_at_300_K_per_cm3": 7.5e+20, "valence_top_at": "X", "distance_to_the_next_valence_band_eV": 0.99}, "ground_state": {"method": "r²SCAN+rVV10", "program": "dft", "energy_above_hull_meV_per_atom": 0, "magnetic_order": "none"}, "run_times": {"this_property": ["r²SCAN+rVV10 single point with band energies, 2 runs (9 atoms, 4×4×4 k-mesh): 6 s (bands at 8 k-points) and 8 s (bands at 16 k-points) on 4 vCPUs (AMD EPYC).", "r²SCAN+rVV10 single point with band energies, 4 runs (9 atoms, 4×4×4 k-mesh): from 8 s (bands at 95 k-points) to 12 s (bands at 320 k-points) on 16 vCPUs (AMD EPYC), summing to 37 s.", "BoltzTraP2, band interpolation and Boltzmann transport (9 atoms, 4 bands, 298 irreducible k-points): 8 s on 4 vCPUs (AMD EPYC).", "Together these used 11 vCPU-minutes."]}}